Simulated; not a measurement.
{"formula": "Cu3As", "space_group": "P-3m1", "property": "relaxed structure and formation energy", "method": {"name": "r²SCAN", "program": "dft", "known_error": "On compounds other than oxides and halides in our tests, it missed measured formation enthalpies by 0.06 eV per atom and volumes by 1.6% on average. Its competing phases and elements may have used any of our builds. Put on one zero, their energies agreed within 0.13 meV per atom in nine of ten, but about one magnetic run in fifty ended in another state."}, "notes": ["The hull is built from a list of measured and predicted phases of these elements, in the same method. Most of those were relaxed by a learned potential and then loosely by DFT, which in a few left the potential's cell as it was.", "In our tests the cohesive energies of 22 transition metals missed by 0.4 eV per atom on average, and a compound carries its elements' errors in proportion.", "The states at the Fermi level are averaged over about 0.1 eV.", "A label such as Cu1 counts that element's sites, in the structure's order.", "The formation energy is relative to fcc Cu and black As (not its usual form)."], "structure": {"cell": {"a": 4.113, "c": 7.547}, "sites": [["Cu", "2c", 0, 0, 0.1669], ["Cu", "2d", "1/3", "2/3", -0.0195], ["Cu", "2d", "1/3", "2/3", 0.6419], ["As", "2d", "1/3", "2/3", 0.3039]], "relaxed_in": "r²SCAN", "before_relaxation": {"source": "a calculated one from the Alexandria database", "space_group": "P-3m1", "cell": {"a": 4.166, "c": 7.708}, "sites": [["Cu", "2c", 0, 0, 0.1672], ["Cu", "2d", "1/3", "2/3", 0.0129], ["Cu", "2d", "1/3", "2/3", 0.6861], ["As", "2d", "1/3", "2/3", 0.3338]]}}, "values": {"formation_energy_eV_per_atom": 0.056, "energy_above_hull_meV_per_atom": 59, "cohesive_energy_eV_per_atom": 3.58, "band_gap_eV": 0.0, "states_at_fermi_level_per_eV_per_atom": 0.27, "unenhanced_sommerfeld_coefficient_mJ_per_K2_per_mol_of_atoms": 0.63, "density_g_per_cm3": 7.98, "volume_Å3_per_atom": 13.82, "magnetic_order": "none", "dimensions_of_bonding": 3, "is_polar": false, "nearest_neighbours_Å": {"Cu–Cu": 2.39, "Cu–As": 2.41}, "neighbours": {"Cu1": "10 Cu at 2.52 to 2.78 Å and 3 As at 2.59 Å", "Cu2": "10 Cu at 2.39 to 2.76 Å and 1 As at 2.44 Å [3 more As at 3.20 Å]", "Cu3": "4 As (3 at 2.41 and 1 at 2.55 Å) and 4 Cu (1 at 2.56 and 3 at 2.78 Å)", "As": "8 Cu at 2.41 to 2.59 Å [AsCu₈ cube]"}, "lowest_mixture_of_other_formulas": [{"formula": "Cu", "share_of_atoms": 0.725}, {"formula": "CuAs10", "space_group": "P-1", "share_of_atoms": 0.275, "formation_energy_eV_per_atom": -0.011, "structure_is_by_analogy": true}], "energy_above_that_mixture_meV_per_atom": 59}, "measured": ["Measured on Cu3As (hexagonal): density 7.85 g/cm³.", "Measured on Cu3As (domeykite, I-43d): density 8.05 g/cm³ (294 K).", "Measured on Cu3As (domeykite, I-43d): density 7.95 g/cm³ (calculated from cell, X-ray).", "Measured on Cu3As (phase not stated): formation enthalpy -2.8 kcal/mol (298 K).", "Measured on Cu3As (P-3c1): volume 13.48 Å³/atom (diffraction)."], "notes_on_the_results": {"notes": ["DFT reaches this structure both by itself and after a learned potential has taken the relaxation's first steps. No distortion of lower symmetry was looked for, except any that an order of spins or orbitals brings, so the crystal may be unstable against one.", "Through its 3 As, Cu1 shares edges with 3 Cu, and corners with 15 Cu (Cu–As–Cu 66 to 166°). Through its 1 As, Cu2 shares corners with 7 Cu (Cu–As–Cu 66 to 180°). Through its 4 As, Cu3 shares edges with 6 Cu, and corners with 16 Cu (Cu–As–Cu 100 to 180°).", "Another structure of this formula, a measured one (COD 9008266) in space group I-43d, lies 52 meV per atom below the crystal. That structure has a formation energy of 0.004 eV per atom and 13.7 Å³ per atom, and is listed with 32 atoms in its primitive cell. On its own mesh of k-points, that structure's gap is zero in r²SCAN.", "No lower state came from starting with parallel spins."]}, "run_times": {"relaxation_and_ground_state": ["The learned potential PET-MAD, first guess at the structure, which DFT may not use (8 atoms): 13 s on 4 vCPUs (Intel Xeon).", "r²SCAN single point, 6 runs (8 atoms): from 10 s (108 k-points, spin-polarised) to 29 s (972 k-points) on 4 vCPUs (Intel Xeon), summing to 99 s.", "r²SCAN relaxation (8 atoms, 405 k-points, 14 steps): 18 s on 16 vCPUs (Intel Xeon).", "r²SCAN relaxation (8 atoms, 196 k-points, 7 steps): 18 s on 4 vCPUs (Intel Xeon).", "r²SCAN single point with band energies (8 atoms, 450 k-points, bands at 238 k-points): 12 s on 16 vCPUs (Intel Xeon).", "Together these used 17 vCPU-minutes."]}}